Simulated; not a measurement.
{"material": "MgPd on Si(111)", "family": "metallic compounds on silicon and germanium", "design": {"semiconductor": "Si", "face": "(111)", "contact": "MgPd"}, "name": "MgPd on Si(111)", "semiconductor": "Si", "semiconductor_face": "(111)", "contact": "MgPd", "contact_structure": "relaxed from COD 1538006", "contact_space_group": "Pm-3m", "spin": "none, so any magnetic order is left out", "terminating_element": null, "segregated_element": null, "method": "Periodic cells of alternating semiconductor and contact, each with two interfaces and its own orientation of the contact, which takes the strain. The learned potential PET-MAD chose each cell's endings and arrangement. Our DFT code then relaxed all but the semiconductor's middle in r²SCAN (PAW, 480 eV). A barrier joins r²SCAN's Fermi level to the bulk's HSE06 band edges through the electrostatic potential in that middle, with spin–orbit coupling in the valence edge. It and the interface energy are means of the cell's two interfaces. The interface energy is against the bulk semiconductor and the strained contact, whose strain energy is the learned potential's, at the chemical potentials given, and against the pure element for any added atoms. A relaxation has settled once its forces are under 0.12 eV/Å and the next step promises under 0.03 eV, or once they are under 0.35 eV/Å and two steps have gained under 0.03 eV.", "check_against_measurements": {"summary": "This method failed its comparison with measurements on such contacts. Against published barriers of 12 compound contacts on Si and Ge, half of them sputtered nitrides and most with one reading, it was 0.30 eV off (root mean square). The difference between two contacts was 0.36 eV off, which is worse than the 0.26 eV of predicting none, and had the right sign in only 7 of 18 pairs that differ by 0.2 eV or more. Three of the nitrides, including the worst miss, had an amorphous layer at the interface, which the calculation lacks, but it fails without them too. SiGe and interface energies are unchecked. So these values are this method's, and aren't known to be a real contact's.", "properties": {}}, "notes": ["every interface is clean and at 0 K; the search lets the outer 3 to 4 Å of each crystal mix, which for a reactive metal can take up most or all of the contact, as that may be only 11 Å thick", "the search is short and can miss the lowest arrangement, and the barriers have no image lowering or band bending", "the k-mesh is shifted to leave out the zone's centre, so states at a band's very edge aren't sampled; a negative barrier means that the Fermi level lies in the band, and its size is rough", "VASP supplied the band edges' small steps from the k-mesh to the true extrema, and the spin–orbit shift"], "caution": "Some of these results are doubtful; see the notes after them.", "electron_barrier_eV": 0.69, "hole_barrier_eV": 0.43, "hse06_band_gap_eV": 1.12, "interface_energy_J_per_m2": 0.44, "values_are": "means over the cells", "cells_without_a_result": 0, "barrier_standard_error_eV": 0.12, "barrier_standard_error_is": "from the difference between a cell's two interfaces", "chemical_potentials_against_the_elements_eV": {"Si": 0.0, "Mg": -0.72, "Pd": -0.72}, "cells": [{"contact_face": "(100)", "contact_strains_percent": [5.6, 1.6], "area_angstrom2": 64.1, "formula": "Mg25Pd32Si69", "electron_barrier_eV": 0.67, "hole_barrier_eV": 0.45, "interface_energy_J_per_m2": 0.33, "rough_electron_barriers_at_the_semiconductors_upper_and_lower_faces_from_the_field_in_its_middle_eV": [0.9, 0.43], "depth_of_the_deepest_atom_whose_bonding_differs_from_the_bulks_angstrom": 3.9, "k_mesh": [4, 4, 1], "largest_force_eV_per_angstrom": 0.068, "relaxation_settled": true, "thickest_mixed_layer_angstrom": 0.4, "contact_atoms": 57, "contact_atoms_over_3.6_angstrom_from_the_semiconductors": 31, "structure_from_the_learned_potential": {"lattice_angstrom": [[0.0, 6.662, 0.0], [-9.616, -3.331, 0.0], [2.192, -0.23, 35.687]], "species": ["Pd", "Pd", "Pd", "Pd", "Pd", "Pd", "Mg", "Mg", "Mg", "Mg", "Mg", "Mg", "Pd", "Pd", "Pd", "Pd", "Pd", "Pd", "Si", "Si", "Si", "Si", "Si", "Mg", "Si", "Si", "Si", "Si", "Si", "Si", "Si", "Si", "Si", "Si", "Si", "Si", "Si", "Si", "Si", "Si", "Si", "Si", "Si", "Si", "Si", "Si", "Si", "Si", "Si", "Si", "Si", "Si", "Si", "Si", "Si", "Si", "Si", "Si", "Si", "Si", "Si", "Si", "Si", "Si", "Si", "Si", "Si", "Si", "Si", "Si", "Si", "Si", "Si", "Si", "Si", "Si", "Si", "Si", "Si", "Si", "Si", "Si", "Si", "Si", "Pd", "Pd", "Si", "Si", "Si", "Si", "Pd", "Pd", "Pd", "Pd", "Pd", "Pd", "Mg", "Mg", "Mg", "Mg", "Mg", "Mg", "Pd", "Pd", "Pd", "Pd", "Pd", "Pd", "Mg", "Mg", "Mg", "Mg", "Mg", "Mg", "Pd", "Pd", "Pd", "Pd", "Pd", "Pd", "Mg", "Mg", "Mg", "Mg", "Mg", "Mg"], "cartesian_positions_angstrom": [[-6.701, -1.661, -14.956], [-6.707, 1.682, -14.952], [-3.498, 5.002, -14.928], [-3.498, 1.672, -14.928], [-0.286, 1.67, -14.914], [-0.288, 4.999, -14.91], [-8.24, 0.008, -13.458], [-5.171, 3.346, -13.454], [-1.902, 3.316, -13.442], [-5.081, 0.021, -13.421], [-8.297, 3.343, -13.401], [-1.904, -0.001, -13.383], [-0.182, 4.789, -11.71], [-3.639, 4.774, -11.69], [-0.095, 1.866, -11.657], [-3.698, 1.927, -11.642], [-6.666, 1.557, -11.538], [-6.614, -1.441, -11.536], [-1.895, 3.321, -10.663], [-8.577, 3.289, -10.629], [-4.747, 0.001, -10.631], [-5.368, 3.372, -10.564], [-8.232, 0.038, -10.5], [-1.891, 0.058, -10.403], [-9.466, 3.305, -8.323], [-3.957, -0.024, -8.313], [-1.912, 3.355, -8.296], [-5.709, 3.35, -8.239], [-7.754, 0.018, -8.207], [-1.91, 1.104, -7.564], [-5.805, 1.138, -7.453], [-7.639, -2.195, -7.443], [-3.82, 4.446, -7.445], [-0.021, 4.458, -7.434], [-7.693, -2.221, -5.104], [-3.846, 4.442, -5.104], [-5.77, 1.11, -5.104], [0.0, 4.442, -5.104], [-1.923, 1.11, -5.104], [-5.77, -1.11, -4.318], [-1.923, 5.552, -4.318], [-3.846, 2.221, -4.318], [-7.693, 2.221, -4.318], [0.0, 2.221, -4.318], [-5.77, -1.11, -1.963], [-1.923, 5.552, -1.963], [-3.846, 2.221, -1.963], [-7.693, 2.221, -1.963], [0.0, 2.221, -1.963], [-3.846, 0.0, -1.178], [0.0, 6.662, -1.178], [-1.923, 3.331, -1.178], [-5.77, 3.331, -1.178], [-7.693, 0.0, -1.178], [-3.846, 0.0, 1.178], [0.0, 6.662, 1.178], [-1.923, 3.331, 1.178], [-5.77, 3.331, 1.178], [-7.693, 0.0, 1.178], [-1.923, 1.11, 1.963], [-7.693, -2.221, 1.963], [0.0, 4.442, 1.963], [-3.846, 4.442, 1.963], [-5.77, 1.11, 1.963], [-1.923, 1.11, 4.318], [-7.693, -2.221, 4.318], [0.0, 4.442, 4.318], [-3.846, 4.442, 4.318], [-5.77, 1.11, 4.318], [0.0, 2.221, 5.104], [-5.77, -1.11, 5.104], [-7.693, 2.221, 5.104], [-1.923, 5.552, 5.104], [-3.846, 2.221, 5.104], [-7.7, 2.159, 7.42], [-1.933, 5.516, 7.432], [-3.846, 2.173, 7.444], [-5.822, -1.115, 7.502], [-9.58, -1.108, 7.558], [-5.791, 3.294, 8.134], [-9.611, 3.28, 8.167], [-3.838, -0.043, 8.256], [-1.956, 3.314, 8.258], [-7.686, 0.062, 8.52], [-5.854, -0.482, 10.078], [-9.533, -0.0, 10.127], [-5.968, 3.485, 10.445], [-9.431, 2.805, 10.441], [-3.351, -0.195, 10.574], [-2.441, 3.169, 10.571], [-7.42, 1.658, 11.113], [-7.956, -2.133, 11.307], [-4.36, 1.775, 11.453], [-1.46, 1.174, 11.447], [-1.515, 5.06, 11.69], [-4.247, 4.551, 11.684], [-6.102, -0.227, 12.897], [-9.32, -0.192, 12.919], [-6.182, 3.098, 13.171], [-9.261, 3.11, 13.199], [-2.826, 3.033, 13.323], [-2.978, -0.127, 13.327], [-7.725, -1.811, 14.639], [-4.539, 4.761, 14.685], [-1.27, 4.789, 14.698], [-7.699, 1.368, 14.654], [-4.58, 1.463, 14.734], [-1.239, 1.434, 14.748], [-9.272, 3.094, 16.204], [-2.907, -0.223, 16.235], [-6.109, -0.239, 16.167], [-9.316, -0.207, 16.175], [-2.908, 3.112, 16.234], [-6.156, 3.128, 16.194], [-7.709, 1.429, 17.729], [-1.29, 4.78, 17.729], [-4.522, 4.771, 17.721], [-7.722, -1.873, 17.723], [-1.28, 1.437, 17.734], [-4.532, 1.448, 17.726], [-9.309, 3.105, 19.261], [-2.905, -0.22, 19.242], [-6.12, -0.225, 19.23], [-9.315, -0.221, 19.243], [-2.899, 3.106, 19.232], [-6.126, 3.11, 19.245]]}, "structure_relaxed_in_r2scan": {"lattice_angstrom": [[0.0, 6.662, 0.0], [-9.616, -3.331, 0.0], [2.198, -0.221, 35.742]], "species": ["Pd", "Pd", "Pd", "Pd", "Pd", "Pd", "Mg", "Mg", "Mg", "Mg", "Mg", "Mg", "Pd", "Pd", "Pd", "Pd", "Pd", "Pd", "Si", "Si", "Si", "Si", "Si", "Mg", "Si", "Si", "Si", "Si", "Si", "Si", "Si", "Si", "Si", "Si", "Si", "Si", "Si", "Si", "Si", "Si", "Si", "Si", "Si", "Si", "Si", "Si", "Si", "Si", "Si", "Si", "Si", "Si", "Si", "Si", "Si", "Si", "Si", "Si", "Si", "Si", "Si", "Si", "Si", "Si", "Si", "Si", "Si", "Si", "Si", "Si", "Si", "Si", "Si", "Si", "Si", "Si", "Si", "Si", "Si", "Si", "Si", "Si", "Si", "Si", "Pd", "Pd", "Si", "Si", "Si", "Si", "Pd", "Pd", "Pd", "Pd", "Pd", "Pd", "Mg", "Mg", "Mg", "Mg", "Mg", "Mg", "Pd", "Pd", "Pd", "Pd", "Pd", "Pd", "Mg", "Mg", "Mg", "Mg", "Mg", "Mg", "Pd", "Pd", "Pd", "Pd", "Pd", "Pd", "Mg", "Mg", "Mg", "Mg", "Mg", "Mg"], "cartesian_positions_angstrom": [[-6.705, -1.674, -14.942], [-6.707, 1.687, -14.938], [-3.507, 4.994, -14.925], [-3.491, 1.669, -14.934], [-0.3, 1.684, -14.894], [-0.289, 4.977, -14.899], [-8.228, 0.004, -13.411], [-5.176, 3.343, -13.408], [-1.915, 3.302, -13.395], [-5.059, 0.025, -13.365], [-8.309, 3.343, -13.336], [-1.903, -0.01, -13.321], [-0.199, 4.794, -11.724], [-3.623, 4.764, -11.694], [-0.108, 1.874, -11.651], [-3.699, 1.943, -11.588], [-6.642, 1.544, -11.541], [-6.586, -1.417, -11.518], [-1.889, 3.341, -10.653], [-8.638, 3.281, -10.61], [-4.697, -0.012, -10.627], [-5.403, 3.381, -10.584], [-8.235, 0.04, -10.529], [-1.889, 0.055, -10.405], [-9.461, 3.312, -8.32], [-3.975, -0.011, -8.314], [-1.914, 3.355, -8.302], [-5.712, 3.36, -8.257], [-7.756, 0.026, -8.23], [-1.914, 1.104, -7.564], [-5.817, 1.149, -7.454], [-7.635, -2.187, -7.445], [-3.821, 4.45, -7.448], [-0.022, 4.455, -7.435], [-7.693, -2.221, -5.104], [-3.846, 4.442, -5.104], [-5.77, 1.11, -5.104], [0.0, 4.442, -5.104], [-1.923, 1.11, -5.104], [-5.77, -1.11, -4.318], [-1.923, 5.552, -4.318], [-3.846, 2.221, -4.318], [-7.693, 2.221, -4.318], [0.0, 2.221, -4.318], [-5.77, -1.11, -1.963], [-1.923, 5.552, -1.963], [-3.846, 2.221, -1.963], [-7.693, 2.221, -1.963], [0.0, 2.221, -1.963], [-3.846, 0.0, -1.178], [0.0, 6.662, -1.178], [-1.923, 3.331, -1.178], [-5.77, 3.331, -1.178], [-7.693, 0.0, -1.178], [-3.846, 0.0, 1.178], [0.0, 6.662, 1.178], [-1.923, 3.331, 1.178], [-5.77, 3.331, 1.178], [-7.693, 0.0, 1.178], [-1.923, 1.11, 1.963], [-7.693, -2.221, 1.963], [0.0, 4.442, 1.963], [-3.846, 4.442, 1.963], [-5.77, 1.11, 1.963], [-1.923, 1.11, 4.318], [-7.693, -2.221, 4.318], [0.0, 4.442, 4.318], [-3.846, 4.442, 4.318], [-5.77, 1.11, 4.318], [0.0, 2.221, 5.104], [-5.77, -1.11, 5.104], [-7.693, 2.221, 5.104], [-1.923, 5.552, 5.104], [-3.846, 2.221, 5.104], [-7.696, 2.158, 7.423], [-1.926, 5.497, 7.43], [-3.855, 2.164, 7.44], [-5.809, -1.119, 7.488], [-9.586, -1.125, 7.546], [-5.786, 3.297, 8.129], [-9.614, 3.267, 8.167], [-3.829, -0.048, 8.246], [-1.964, 3.291, 8.25], [-7.689, 0.043, 8.457], [-5.947, -0.494, 10.118], [-9.46, -0.0, 10.169], [-5.945, 3.492, 10.441], [-9.439, 2.809, 10.45], [-3.379, -0.187, 10.56], [-2.413, 3.164, 10.556], [-7.406, 1.709, 11.091], [-7.958, -2.166, 11.316], [-4.358, 1.784, 11.455], [-1.472, 1.158, 11.425], [-1.506, 5.039, 11.706], [-4.229, 4.564, 11.672], [-6.106, -0.224, 12.871], [-9.321, -0.186, 12.906], [-6.171, 3.119, 13.149], [-9.269, 3.096, 13.184], [-2.817, 3.029, 13.297], [-2.987, -0.119, 13.295], [-7.724, -1.79, 14.622], [-4.524, 4.762, 14.71], [-1.281, 4.798, 14.719], [-7.698, 1.363, 14.665], [-4.597, 1.461, 14.73], [-1.233, 1.431, 14.754], [-9.265, 3.097, 16.215], [-2.913, -0.212, 16.246], [-6.108, -0.244, 16.187], [-9.319, -0.205, 16.192], [-2.905, 3.104, 16.243], [-6.155, 3.138, 16.206], [-7.702, 1.434, 17.767], [-1.292, 4.798, 17.757], [-4.511, 4.764, 17.757], [-7.724, -1.872, 17.762], [-1.278, 1.423, 17.761], [-4.538, 1.463, 17.762], [-9.303, 3.105, 19.324], [-2.909, -0.214, 19.299], [-6.114, -0.224, 19.287], [-9.316, -0.213, 19.289], [-2.888, 3.108, 19.279], [-6.131, 3.12, 19.309]]}}, {"contact_face": "(111)", "contact_strains_percent": [-0.4, -0.4], "area_angstrom2": 51.3, "formula": "Mg21Pd26Si55", "electron_barrier_eV": 0.71, "hole_barrier_eV": 0.41, "interface_energy_J_per_m2": 0.55, "rough_electron_barriers_at_the_semiconductors_upper_and_lower_faces_from_the_field_in_its_middle_eV": [0.63, 0.78], "depth_of_the_deepest_atom_whose_bonding_differs_from_the_bulks_angstrom": 3.9, "k_mesh": [4, 4, 1], "largest_force_eV_per_angstrom": 0.051, "relaxation_settled": true, "thickest_mixed_layer_angstrom": 1.2, "contact_atoms": 47, "contact_atoms_over_3.6_angstrom_from_the_semiconductors": 27, "structure_from_the_learned_potential": {"lattice_angstrom": [[7.693, 0.0, 0.0], [-3.846, 6.662, 0.0], [1.204, 0.358, 35.417]], "species": ["Mg", "Mg", "Mg", "Pd", "Pd", "Pd", "Mg", "Mg", "Mg", "Pd", "Pd", "Si", "Si", "Si", "Pd", "Si", "Si", "Si", "Si", "Si", "Si", "Si", "Si", "Si", "Si", "Si", "Si", "Si", "Si", "Si", "Si", "Si", "Si", "Si", "Si", "Si", "Si", "Si", "Si", "Si", "Si", "Si", "Si", "Si", "Si", "Si", "Si", "Si", "Si", "Si", "Si", "Si", "Si", "Si", "Si", "Si", "Si", "Si", "Si", "Si", "Si", "Si", "Si", "Pd", "Pd", "Si", "Pd", "Si", "Si", "Si", "Pd", "Pd", "Mg", "Mg", "Mg", "Pd", "Pd", "Pd", "Mg", "Mg", "Mg", "Pd", "Pd", "Pd", "Mg", "Mg", "Mg", "Pd", "Pd", "Pd", "Mg", "Mg", "Mg", "Pd", "Pd", "Pd", "Mg", "Mg", "Mg", "Pd", "Pd", "Pd"], "cartesian_positions_angstrom": [[0.054, 5.796, -13.625], [0.06, 1.322, -13.583], [3.903, 3.552, -13.569], [-1.169, 3.573, -12.77], [2.582, 5.801, -12.752], [2.599, 1.302, -12.715], [1.389, 3.548, -11.644], [-2.532, 5.69, -11.673], [5.169, 1.415, -11.682], [0.103, 5.84, -10.646], [0.136, 1.254, -10.588], [-1.183, 3.528, -10.412], [2.627, 5.799, -10.379], [2.622, 1.322, -10.307], [3.732, 3.522, -10.18], [2.036, 3.286, -8.341], [-0.042, 6.621, -8.355], [7.562, 0.126, -8.337], [5.741, 3.369, -8.216], [0.053, 4.407, -7.503], [1.893, 1.086, -7.474], [3.837, 4.545, -7.472], [5.656, 1.148, -7.452], [1.923, 1.11, -5.104], [0.0, 4.442, -5.104], [5.77, 1.11, -5.104], [3.846, 4.442, -5.104], [3.846, 2.221, -4.318], [1.923, 5.552, -4.318], [0.0, 2.221, -4.318], [-1.923, 5.552, -4.318], [3.846, 2.221, -1.963], [1.923, 5.552, -1.963], [0.0, 2.221, -1.963], [-1.923, 5.552, -1.963], [-1.923, 3.331, -1.178], [-3.846, 6.662, -1.178], [1.923, 3.331, -1.178], [0.0, 6.662, -1.178], [-1.923, 3.331, 1.178], [-3.846, 6.662, 1.178], [1.923, 3.331, 1.178], [0.0, 6.662, 1.178], [0.0, 4.442, 1.963], [1.923, 1.11, 1.963], [3.846, 4.442, 1.963], [5.77, 1.11, 1.963], [0.0, 4.442, 4.318], [1.923, 1.11, 4.318], [3.846, 4.442, 4.318], [5.77, 1.11, 4.318], [1.923, 5.552, 5.104], [3.846, 2.221, 5.104], [-1.923, 5.552, 5.104], [0.0, 2.221, 5.104], [1.958, 5.566, 7.418], [3.874, 2.196, 7.437], [-0.044, 2.198, 7.527], [-1.89, 5.575, 7.531], [1.938, 3.333, 8.046], [0.084, 6.665, 8.306], [5.709, 3.35, 8.338], [3.834, 6.623, 8.389], [6.633, 1.778, 10.058], [-1.349, 6.214, 10.182], [2.309, 3.679, 10.277], [3.565, 5.822, 10.691], [5.296, 3.879, 10.875], [1.083, 6.291, 10.951], [1.205, 1.564, 11.209], [3.763, 1.888, 11.383], [0.136, 3.966, 11.527], [6.418, 1.633, 12.653], [-1.358, 6.161, 12.741], [2.593, 3.962, 12.836], [5.179, 3.873, 13.398], [1.224, 6.163, 13.452], [1.258, 1.725, 13.646], [3.85, 1.711, 14.464], [-0.024, 3.944, 14.476], [3.828, 6.126, 14.497], [6.406, 1.685, 15.393], [2.55, 3.919, 15.466], [-1.314, 6.16, 15.425], [1.26, 6.149, 16.293], [1.26, 1.7, 16.372], [5.123, 3.914, 16.282], [-0.021, 3.929, 17.231], [3.823, 6.126, 17.242], [3.834, 1.703, 17.235], [6.391, 1.701, 18.141], [2.545, 3.915, 18.176], [-1.304, 6.138, 18.154], [1.262, 6.146, 19.042], [1.26, 1.692, 19.078], [5.107, 3.916, 19.053], [-0.017, 3.921, 19.943], [3.818, 6.137, 19.952], [3.825, 1.692, 19.962], [6.384, 1.721, 20.897], [2.563, 3.908, 20.921], [-1.325, 6.118, 20.901]]}, "structure_relaxed_in_r2scan": {"lattice_angstrom": [[7.693, 0.0, 0.0], [-3.846, 6.662, 0.0], [1.166, 0.328, 35.485]], "species": ["Mg", "Mg", "Mg", "Pd", "Pd", "Pd", "Mg", "Mg", "Mg", "Pd", "Pd", "Si", "Si", "Si", "Pd", "Si", "Si", "Si", "Si", "Si", "Si", "Si", "Si", "Si", "Si", "Si", "Si", "Si", "Si", "Si", "Si", "Si", "Si", "Si", "Si", "Si", "Si", "Si", "Si", "Si", "Si", "Si", "Si", "Si", "Si", "Si", "Si", "Si", "Si", "Si", "Si", "Si", "Si", "Si", "Si", "Si", "Si", "Si", "Si", "Si", "Si", "Si", "Si", "Pd", "Pd", "Si", "Pd", "Si", "Si", "Si", "Pd", "Pd", "Mg", "Mg", "Mg", "Pd", "Pd", "Pd", "Mg", "Mg", "Mg", "Pd", "Pd", "Pd", "Mg", "Mg", "Mg", "Pd", "Pd", "Pd", "Mg", "Mg", "Mg", "Pd", "Pd", "Pd", "Mg", "Mg", "Mg", "Pd", "Pd", "Pd"], "cartesian_positions_angstrom": [[0.055, 5.797, -13.666], [0.047, 1.311, -13.609], [3.913, 3.549, -13.616], [-1.168, 3.572, -12.777], [2.567, 5.783, -12.766], [2.588, 1.3, -12.729], [1.372, 3.558, -11.699], [-2.527, 5.686, -11.752], [5.177, 1.39, -11.777], [0.108, 5.854, -10.674], [0.144, 1.257, -10.676], [-1.223, 3.487, -10.438], [2.651, 5.819, -10.408], [2.643, 1.326, -10.345], [3.72, 3.512, -10.248], [2.06, 3.281, -8.331], [-0.061, 6.639, -8.358], [7.554, 0.102, -8.346], [5.771, 3.379, -8.208], [0.07, 4.424, -7.496], [1.88, 1.092, -7.463], [3.848, 4.538, -7.457], [5.651, 1.152, -7.452], [1.923, 1.11, -5.104], [0.0, 4.442, -5.104], [5.77, 1.11, -5.104], [3.846, 4.442, -5.104], [3.846, 2.221, -4.318], [1.923, 5.552, -4.318], [0.0, 2.221, -4.318], [-1.923, 5.552, -4.318], [3.846, 2.221, -1.963], [1.923, 5.552, -1.963], [0.0, 2.221, -1.963], [-1.923, 5.552, -1.963], [-1.923, 3.331, -1.178], [-3.846, 6.662, -1.178], [1.923, 3.331, -1.178], [0.0, 6.662, -1.178], [-1.923, 3.331, 1.178], [-3.846, 6.662, 1.178], [1.923, 3.331, 1.178], [0.0, 6.662, 1.178], [0.0, 4.442, 1.963], [1.923, 1.11, 1.963], [3.846, 4.442, 1.963], [5.77, 1.11, 1.963], [0.0, 4.442, 4.318], [1.923, 1.11, 4.318], [3.846, 4.442, 4.318], [5.77, 1.11, 4.318], [1.923, 5.552, 5.104], [3.846, 2.221, 5.104], [-1.923, 5.552, 5.104], [0.0, 2.221, 5.104], [1.966, 5.571, 7.412], [3.892, 2.2, 7.443], [-0.041, 2.205, 7.529], [-1.892, 5.58, 7.518], [1.942, 3.335, 8.038], [0.084, 6.655, 8.286], [5.712, 3.372, 8.343], [3.833, 6.634, 8.366], [6.68, 1.805, 10.058], [-1.303, 6.259, 10.19], [2.302, 3.693, 10.271], [3.598, 5.826, 10.669], [5.311, 3.903, 10.855], [1.12, 6.295, 10.983], [1.226, 1.571, 11.209], [3.81, 1.96, 11.396], [0.157, 4.008, 11.56], [6.43, 1.627, 12.651], [-1.347, 6.182, 12.746], [2.607, 3.981, 12.86], [5.199, 3.892, 13.368], [1.23, 6.166, 13.46], [1.263, 1.73, 13.632], [3.86, 1.718, 14.457], [-0.023, 3.946, 14.485], [3.834, 6.133, 14.512], [6.393, 1.679, 15.392], [2.55, 3.91, 15.482], [-1.306, 6.148, 15.422], [1.26, 6.139, 16.287], [1.257, 1.688, 16.369], [5.122, 3.906, 16.267], [-0.026, 3.913, 17.249], [3.828, 6.116, 17.267], [3.828, 1.686, 17.245], [6.389, 1.683, 18.148], [2.532, 3.9, 18.197], [-1.312, 6.122, 18.168], [1.249, 6.129, 19.049], [1.253, 1.671, 19.102], [5.096, 3.894, 19.047], [-0.034, 3.903, 19.987], [3.799, 6.106, 19.992], [3.804, 1.669, 19.993], [6.355, 1.695, 20.893], [2.534, 3.877, 20.968], [-1.343, 6.094, 20.927]]}}], "notes_on_the_results": {"notes": ["the chemical potentials given are in the middle of the range that the two crystals allow; the search could add or remove atoms at those, as if from a reservoir, and the interface energy includes what that gained; had the two crystals been their only source, with pure elements left over, the same cells would give about 1.0 J/m², or less if those elements reacted in turn", "at hole barriers under 0.25 eV the Fermi level is inside r²SCAN's own valence band, whose holes may hold the barrier up"]}, "run_times": ["structure search with the learned potential PET-MAD, 2 runs (102 to 126 atoms): 523 to 943 s each on 16 vCPUs (AMD EPYC).", "r²SCAN relaxation in our DFT code, 2 runs (102 to 126 atoms): 48 to 147 s each on 16 vCPUs (AMD EPYC, Intel Xeon).", "r²SCAN single point in our DFT code (126 atoms): 282 s on 16 vCPUs (AMD EPYC).", "r²SCAN single point in our DFT code (102 atoms): 67 s on 16 vCPUs (AMD EPYC)."]}